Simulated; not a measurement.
{"material": "amorphous Sn₀.₆Sr₀.₄O₁.₆ on 4H-SiC", "family": "amorphous insulators on GaN and silicon carbide", "design": {"channel": "4H-SiC", "host": "Sn", "guest": "Sr", "share": 0.4, "nitrogen": 0}, "what": "one cell of amorphous Sn₀.₆Sr₀.₄O₁.₆", "formula": "Sn24Sr16O64", "method": "Quenched from the melt with the learned potential PET-MAD, which also gave the vibrations, and relaxed with its cell in r²SCAN (our DFT code). The gap with vibrations is from one snapshot, so its difference from the gap at rest is noisy. A gap is at Γ. It passes over one filled level for every 20 anions, and up to as many empty ones that are spread over fewer than ten atoms. The optical permittivity is from r²SCAN in VASP.", "check_against_measurements": {"summary": "Barriers for holes were compared with 18 photoemission values from three groups, mostly of simple oxides on GaN. A change of insulator within one group's values was 0.63 eV off, against 1.03 eV for predicting no change, but among the metal oxides alone it was hardly better than predicting no change. Barriers for electrons failed the same check (1.6 eV off, no better than no change), and oxynitrides, the interface's own dipole and the other properties are unchecked.", "properties": {"barrier for holes": {"bar": "missed, with an error in a change of 0.63 eV, where 0.5 was allowed and predicting no change gives 1.03", "least_change_taken_as_resolved": "0.65 eV"}}, "failed": {"barrier for electrons": "an error in a change of 1.63 eV, against a bar of 0.50 and 1.60 for predicting no change"}}, "known_limit": "Against 12 measured cases on GaN and SiC, ten of this method's conduction edges were within about 0.8 eV, as often high as low. MgO's was about 3 eV too low, and that of an oxide of Al and Ti 1.5 eV too high. So a change in the barrier for electrons between insulators was no better than predicting none.", "caveats": ["By our own rule, a cell is partly crystallised if its cations' strongest Bragg peak is over half a perfect crystal's. Glassy ones have 0.15 to 0.4 of it, and some lie between.", "The hybrid's gaps of these glasses can miss those of real films by about 2 eV either way. Silica's is 9.9 eV against a measured 8.9 (Afanas'ev and Stesmans, 2000), and MgO's barriers on GaN are 2.3 eV for holes and 0.1 for electrons, against a measured 1.2 and 2.8 (Supardan and colleagues, 2019)."], "quench_ps": 13.8, "partly_crystallised": false, "density_g_cm3": 5.241, "optical_permittivity_zz": 3.403, "gap_ev": {"r2scan": 2.191, "hse06": 3.234, "dielectric_dependent_pbe0": 4.373, "dielectric_dependent_pbe0_with_vibrations": 4.138}, "cations": {"Sn": {"anions_around": 5.458, "median_bond_angstrom": 2.058}, "Sr": {"anions_around": 6.375, "median_bond_angstrom": 2.596}}, "largest_force_left_ev_angstrom": 0.025, "structure_from_learned_potential": {"lattice_angstrom": [[11.88, 0.0, 0.0], [0.0, 11.88, 0.0], [0.0, 0.0, 11.88]], "sites_fractional": [["O", 0.5124, 0.4868, 0.1573], ["Sn", 0.5493, 0.9594, 0.9994], ["Sn", 0.4311, 0.3336, 0.4445], ["Sn", 0.8968, 0.3283, 0.1603], ["O", 0.3688, 0.3302, 0.8855], ["O", 0.606, 0.3515, 0.4084], ["O", 0.8467, 0.7551, 0.2632], ["Sn", 0.7917, 0.0501, 0.0663], ["Sn", 0.4116, 0.6865, 0.9756], ["Sr", 0.1633, 0.3782, 0.2347], ["O", 0.1181, 0.3398, 0.8991], ["O", 0.5916, 0.5903, 0.6499], ["Sn", 0.0639, 0.3522, 0.7338], ["Sr", 0.6114, 0.083, 0.5782], ["O", 0.4023, 0.0272, 0.9415], ["O", 0.1972, 0.2844, 0.6637], ["O", 0.0079, 0.966, 0.7023], ["O", 0.6707, 0.1201, 0.3701], ["Sn", 0.185, 0.8363, 0.3583], ["O", 0.8104, 0.9854, 0.5667], ["Sr", 0.443, 0.6927, 0.533], ["Sn", 0.5334, 0.5845, 0.2899], ["O", 0.8881, 0.0964, 0.9411], ["O", 0.4253, 0.1614, 0.4381], ["O", 0.1304, 0.7676, 0.6996], ["Sr", 0.4833, 0.2396, 0.0278], ["O", 0.2908, 0.3026, 0.1031], ["Sr", 0.0809, 0.9021, 0.876], ["O", 0.9767, 0.6232, 0.5144], ["Sn", 0.9144, 0.089, 0.6545], ["O", 0.8977, 0.9813, 0.1732], ["O", 0.5215, 0.9253, 0.369], ["Sr", 0.2571, 0.0248, 0.0958], ["O", 0.9787, 0.2061, 0.7736], ["O", 0.1441, 0.51, 0.0717], ["O", 0.6221, 0.3706, 0.9346], ["O", 0.1957, 0.9625, 0.485], ["Sn", 0.4158, 0.936, 0.784], ["O", 0.0367, 0.2292, 0.1384], ["O", 0.3258, 0.6669, 0.1155], ["O", 0.3115, 0.554, 0.903], ["Sr", 0.9407, 0.8137, 0.5905], ["Sn", 0.5142, 0.0834, 0.3138], ["O", 0.4713, 0.0798, 0.7185], ["Sr", 0.8701, 0.051, 0.3643], ["O", 0.7839, 0.2124, 0.6351], ["Sn", 0.6827, 0.2724, 0.2826], ["O", 0.7578, 0.6021, 0.0233], ["O", 0.6069, 0.7145, 0.1957], ["Sn", 0.0226, 0.2039, 0.9658], ["O", 0.4811, 0.009, 0.1623], ["O", 0.452, 0.505, 0.4243], ["Sr", 0.2875, 0.1672, 0.8024], ["O", 0.4654, 0.8244, 0.0622], ["O", 0.7911, 0.1862, 0.1728], ["O", 0.5629, 0.8739, 0.8502], ["O", 0.0042, 0.3963, 0.5695], ["O", 0.9019, 0.3365, 0.991], ["O", 0.2665, 0.3489, 0.4154], ["Sn", 0.9837, 0.8353, 0.1883], ["O", 0.6612, 0.587, 0.3995], ["O", 0.646, 0.1, 0.9915], ["O", 0.0942, 0.5285, 0.73], ["O", 0.2985, 0.9009, 0.2568], ["O", 0.9036, 0.4281, 0.7731], ["Sn", 0.1648, 0.6826, 0.0869], ["Sn", 0.2354, 0.8676, 0.615], ["Sn", 0.6361, 0.4894, 0.0452], ["Sr", 0.7747, 0.2713, 0.8442], ["O", 0.4034, 0.8533, 0.6346], ["O", 0.2481, 0.9713, 0.7494], ["Sn", 0.6199, 0.4797, 0.5278], ["Sr", 0.6733, 0.7029, 0.8001], ["O", 0.5057, 0.3631, 0.5967], ["Sn", 0.757, 0.7443, 0.121], ["O", 0.8598, 0.6757, 0.7322], ["Sn", 0.2162, 0.6474, 0.7869], ["O", 0.2323, 0.7391, 0.4852], ["O", 0.5288, 0.2305, 0.2263], ["O", 0.7334, 0.4043, 0.1763], ["Sn", 0.92, 0.5442, 0.6498], ["Sr", 0.1804, 0.5324, 0.5262], ["O", 0.318, 0.5906, 0.6661], ["Sn", 0.8714, 0.3042, 0.5209], ["O", 0.1434, 0.0938, 0.946], ["O", 0.0308, 0.9018, 0.3397], ["O", 0.425, 0.7051, 0.3274], ["O", 0.9731, 0.4526, 0.2344], ["O", 0.7034, 0.8961, 0.0592], ["O", 0.1245, 0.8574, 0.086], ["Sr", 0.8651, 0.5716, 0.3517], ["O", 0.1156, 0.6886, 0.9219], ["O", 0.84, 0.2928, 0.3577], ["O", 0.3365, 0.775, 0.8537], ["Sn", 0.255, 0.4087, 0.9803], ["Sr", 0.9547, 0.5493, 0.9431], ["Sn", 0.4589, 0.8391, 0.235], ["O", 0.7889, 0.4543, 0.5526], ["O", 0.9134, 0.7604, 0.0487], ["O", 0.9787, 0.1659, 0.5127], ["Sr", 0.1962, 0.1683, 0.5035], ["O", 0.1059, 0.7074, 0.2484], ["O", 0.5465, 0.6006, 0.9321], ["Sr", 0.4589, 0.4662, 0.77]]}, "structure_after_r2scan": {"lattice_angstrom": [[12.0, 0.195, 0.003], [0.195, 11.633, -0.212], [0.003, -0.212, 11.978]], "sites_fractional": [["O", 0.504, 0.4838, 0.1268], ["Sn", 0.5407, 0.9635, 0.0048], ["Sn", 0.4207, 0.3069, 0.4303], ["Sn", 0.9005, 0.3143, 0.1796], ["O", 0.3791, 0.3346, 0.9015], ["O", 0.6848, 0.2976, 0.4719], ["O", 0.8347, 0.7824, 0.2577], ["Sn", 0.7845, 0.0579, 0.063], ["Sn", 0.4049, 0.7047, 0.9616], ["Sr", 0.1566, 0.3951, 0.2378], ["O", 0.1179, 0.3564, 0.9043], ["O", 0.5849, 0.5642, 0.6503], ["Sn", 0.0649, 0.354, 0.7362], ["Sr", 0.6068, 0.1221, 0.5882], ["O", 0.3892, 0.0104, 0.9406], ["O", 0.2035, 0.2863, 0.6722], ["O", 0.988, 0.9652, 0.7299], ["O", 0.6641, 0.0916, 0.3464], ["Sn", 0.1759, 0.8388, 0.3594], ["O", 0.8015, 0.9893, 0.5786], ["Sr", 0.4554, 0.675, 0.5126], ["Sn", 0.5657, 0.5408, 0.2761], ["O", 0.8845, 0.1101, 0.9475], ["O", 0.4149, 0.1312, 0.4395], ["O", 0.1396, 0.7695, 0.6866], ["Sr", 0.497, 0.2723, 0.0596], ["O", 0.2845, 0.3065, 0.1081], ["Sr", 0.1116, 0.9141, 0.8696], ["O", 0.9828, 0.6214, 0.509], ["Sn", 0.9047, 0.0913, 0.67], ["O", 0.891, 0.0005, 0.1746], ["O", 0.5149, 0.8957, 0.3278], ["Sr", 0.2491, 0.0658, 0.1079], ["O", 0.9859, 0.2115, 0.7861], ["O", 0.1514, 0.5266, 0.0788], ["O", 0.6311, 0.3856, 0.9385], ["O", 0.1881, 0.9572, 0.4902], ["Sn", 0.4208, 0.9361, 0.7782], ["O", 0.0439, 0.2249, 0.1415], ["O", 0.315, 0.7132, 0.1023], ["O", 0.3087, 0.562, 0.9039], ["Sr", 0.9457, 0.8164, 0.6002], ["Sn", 0.5043, 0.0633, 0.3081], ["O", 0.4795, 0.0815, 0.7274], ["Sr", 0.8555, 0.0262, 0.3832], ["O", 0.7893, 0.2245, 0.6558], ["Sn", 0.686, 0.2592, 0.3054], ["O", 0.756, 0.6272, 0.9706], ["O", 0.6621, 0.6342, 0.1662], ["Sn", 0.0226, 0.2136, 0.9657], ["O", 0.4642, 0.051, 0.1471], ["O", 0.4851, 0.4614, 0.4047], ["Sr", 0.2978, 0.1721, 0.8106], ["O", 0.4964, 0.81, 0.0722], ["O", 0.7629, 0.2132, 0.1535], ["O", 0.5543, 0.8651, 0.8582], ["O", 0.0044, 0.3831, 0.5708], ["O", 0.9064, 0.3483, 0.0118], ["O", 0.2595, 0.3426, 0.4127], ["Sn", 0.9782, 0.8513, 0.1922], ["O", 0.6478, 0.5933, 0.4189], ["O", 0.6368, 0.101, 0.9928], ["O", 0.0953, 0.5309, 0.7238], ["O", 0.2865, 0.9071, 0.2592], ["O", 0.9077, 0.437, 0.773], ["Sn", 0.1499, 0.7016, 0.0793], ["Sn", 0.252, 0.8581, 0.6061], ["Sn", 0.6263, 0.5302, 0.0224], ["Sr", 0.783, 0.2885, 0.8554], ["O", 0.4174, 0.8404, 0.6301], ["O", 0.2579, 0.9804, 0.7292], ["Sn", 0.625, 0.4583, 0.5247], ["Sr", 0.6724, 0.7018, 0.7841], ["O", 0.4977, 0.3355, 0.5799], ["Sn", 0.7709, 0.7435, 0.1044], ["O", 0.8559, 0.6827, 0.7148], ["Sn", 0.214, 0.6463, 0.781], ["O", 0.2486, 0.7336, 0.4684], ["O", 0.5135, 0.2509, 0.2838], ["O", 0.6989, 0.4202, 0.2559], ["Sn", 0.9223, 0.5433, 0.6417], ["Sr", 0.1763, 0.5294, 0.5259], ["O", 0.3184, 0.5863, 0.6607], ["Sn", 0.8637, 0.2982, 0.5181], ["O", 0.1504, 0.1074, 0.9439], ["O", 0.0238, 0.9107, 0.3461], ["O", 0.4436, 0.6637, 0.3027], ["O", 0.9592, 0.4529, 0.2472], ["O", 0.7093, 0.8967, 0.0529], ["O", 0.1112, 0.8776, 0.087], ["Sr", 0.8472, 0.5892, 0.3543], ["O", 0.1136, 0.6969, 0.9136], ["O", 0.8607, 0.2529, 0.3475], ["O", 0.3233, 0.786, 0.8448], ["Sn", 0.2571, 0.4162, 0.9858], ["Sr", 0.9603, 0.5487, 0.9428], ["Sn", 0.4203, 0.8048, 0.223], ["O", 0.7995, 0.464, 0.545], ["O", 0.9374, 0.7323, 0.0671], ["O", 0.9694, 0.153, 0.5269], ["Sr", 0.1793, 0.1677, 0.5108], ["O", 0.1064, 0.7191, 0.2461], ["O", 0.5327, 0.6114, 0.9074], ["Sr", 0.4513, 0.4551, 0.7597]]}, "run_times": ["r²SCAN and HSE06 on the channel's crystal in our DFT code (8 atoms): 8 s on 16 vCPUs (Intel Xeon).", "melt, quench and vibrations of the glass with PET-MAD, 6 runs (104 atoms): 1,438 to 1,972 s each on 4 vCPUs (AMD EPYC).", "r²SCAN relaxation of the glass in our DFT code, 6 runs (104 atoms): 246 to 661 s each on 16 vCPUs (Intel Xeon).", "levels of the glass in our DFT code, once with HSE06 and twice with dielectric-dependent PBE0, 6 runs (104 atoms): 489 to 994 s each on 16 vCPUs (Intel Xeon).", "melt and quench of the insulator on the channel with PET-MAD, 10 runs (279 atoms): 1,018 to 1,504 s each on 16 vCPUs (AMD EPYC).", "r²SCAN relaxation of the stack in our DFT code, 10 runs (375 atoms): 306 to 969 s each on 16 vCPUs (Intel Xeon)."]}